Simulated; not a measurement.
{"material": "amorphous SiO₂/largely crystalline HfO₂ with an oxide layer of 75% Lu and 25% Gd", "family": "dipole layers between amorphous silica and largely crystalline hafnia", "design": {"dopant": "Lu", "codopant": "Gd", "share": 25}, "added_cations_1e14_per_cm2": {"Gd": 1.81, "Lu": 5.44}, "method": "Learned potentials made this structure. NEP89 quenched the two films, and PET-MAD relaxed them, and then, with every mass set to 25 u, melted the middle of the stack at 5000 K, held it at 3200 K for 4.5 ps, cooled it to 1400 K in 9 ps and then to 100 K, and relaxed it. r²SCAN in VASP at 420 eV (PAW, Γ point, dipole correction) then relaxed it for up to 12 steps, towards 0.12 eV/Å. Atoms tagged 0 stayed where the potentials put them, and those tagged 2 moved as one body. A threshold shift is the vacuum step of a blank, which is the same stack with a layer of HfO₂, less this stack's. The learned potential is poor for open 4f shells, so it melted Y in place of Gd, and only the DFT relaxation tells the two apart. There Gd is trivalent, with its 4f electrons held in the core, so their levels are left out of the gap. Our DFT code has no PAW file of Eu, Gd or Yb with 4f in the core, so VASP calculated these cells. The undoped ones are our DFT code's.", "check_against_measurements": "This method missed its check: for six elements, differences between mean shifts were 0.32 V off, where 0.25 was allowed and predicting no change gives 0.44. That supports a large change's direction, and not its size. The other quantities are unchecked. Measured with Gd alone, in other stacks: about −0.35 V from a cap of unknown dose, though +0.11 V without the gate's silicon overlayer (Caraveo-Frescas et al., Applied Physics Letters, 2012). No measured shift was compared for Lu.", "limits": "There is no silicon channel, gate metal or fixed charge, and the layer was put at the interface by hand. The potentials have no explicit long-range electrostatics. PET-MAD's energies favour large dipoles more than r²SCAN's do, so it probably exaggerates differences between layers. The slab's free faces can set its gap. The melt's height is fixed by an assumed volume for each oxide, which the added thickness mostly repeats.", "note": "This is one small glass. Its step scatters from glass to glass by 0.6 to 1.2 V, depending on the layer, so only the mean of many is a prediction. A state's shares are of its weight inside VASP's PAW spheres, and another division would give other shares.", "zero_of_the_shifts": "The blank only adds HfO₂ to HfO₂, which should shift nothing, yet its vacuum step lies 0.26 ± 0.05 V from that of the stack with no layer, for an unknown cause. So the zero of these shifts is unsure by about that much, and those from the blank were mostly more negative than the measured ones.", "threshold_shift_of_all_cells_V": {"mean": -0.373, "standard_error": 0.072, "cells": 128, "mean_from_the_stack_with_no_layer": -0.108}, "r2SCAN": {"vacuum_step_hafnia_less_silica_eV": -0.352, "slab_gap_eV": 4.459, "highest_filled_state_shares": {"O": 0.94, "Si": 0.0, "Hf": 0.05, "Gd": 0.0, "Lu": 0.01}, "lowest_empty_state_shares": {"O": 0.15, "Si": 0.0, "Hf": 0.85, "Gd": 0.0, "Lu": 0.0}, "threshold_shift_V": -1.477, "largest_force_left_eV_per_angstrom": 0.195, "dopants": {"Gd": {"effective_coordination_number": 4.86, "oxygen_bond_angstrom": 2.257, "share_of_its_oxygens_on_Si": 0.6, "share_of_its_oxygens_on_Hf": 0.2}, "Lu": {"effective_coordination_number": 4.76, "oxygen_bond_angstrom": 2.14, "share_of_its_oxygens_on_Si": 0.46, "share_of_its_oxygens_on_Hf": 0.46}}, "Si_O_Si_bridges": 40, "oxygens_on_one_Si": 16, "O_O_bonds": 0}, "structure_from_the_learned_potentials": {"cell_angstrom": [10.5, 10.5, 29.0], "elements": "O O Si O O Si O O O O Si Si O Si O O Si Si Si O Si O O O Si Si O O O O Si Si O O O O Si O O O O O Si O Si Si O Si O O O O Si O O O O O O O O Si O Si Si Si O O Si O O O O O Hf O O O O O O Hf Hf Hf Hf O Hf Hf O O O O O O O Hf O Hf O O O O O O Hf O Hf Hf O O Hf O Hf O O O O O Hf Hf Hf O O Hf O O O Hf O O O Hf Hf O O Hf O O O O Hf Hf O O O O O Gd O O Lu O O O Lu O Lu Lu O Lu Gd O O Lu", "tags": "10011100110111100111001010010100011010000001010000110001011001111111010121122121211112211111222221211221122211222122111111112222111221221211222211111111111111111111", "positions_angstrom": [[4.364, 8.589, 14.685], [4.109, 6.675, 7.348], [1.584, 4.051, 7.871], [10.175, 9.788, 12.505], [6.668, 5.826, 11.252], [2.98, 3.662, 10.514], [2.352, 7.379, 5.595], [8.678, 5.124, 7.488], [3.463, 2.092, 10.064], [8.925, 3.396, 9.621], [1.629, 8.667, 6.315], [8.118, 6.118, 12.054], [2.702, 9.325, 12.285], [1.704, 8.783, 9.498], [5.827, 8.896, 12.146], [1.655, 8.47, 7.941], [7.398, 9.168, 8.404], [6.003, 1.008, 15.808], [6.127, 9.932, 10.941], [5.485, 3.108, 12.949], [3.836, 0.393, 6.173], [2.869, 3.189, 7.403], [5.92, 2.402, 16.651], [0.127, 3.354, 7.707], [2.797, 4.44, 16.578], [7.943, 5.652, 6.124], [7.91, 9.407, 5.304], [0.244, 8.846, 10.201], [6.96, 10.434, 7.484], [2.638, 7.728, 10.278], [5.672, 6.67, 7.768], [6.789, 10.482, 5.863], [5.194, 10.15, 5.623], [2.225, 10.38, 9.667], [7.268, 0.989, 14.807], [5.534, 3.272, 6.529], [10.253, 8.373, 11.738], [0.074, 8.82, 5.827], [6.182, 8.06, 8.463], [6.534, 6.389, 6.436], [7.602, 4.289, 5.252], [2.514, 9.981, 5.921], [3.943, 3.288, 6.174], [4.797, 10.204, 10.02], [9.007, 8.393, 6.03], [2.55, 7.723, 11.948], [3.984, 0.674, 7.778], [2.973, 6.073, 6.342], [8.116, 2.613, 7.155], [3.692, 1.853, 5.419], [10.432, 2.403, 11.693], [1.831, 4.166, 9.479], [9.042, 3.619, 8.003], [3.614, 4.779, 5.52], [7.008, 1.477, 5.219], [4.203, 4.734, 10.482], [8.846, 6.849, 5.477], [2.478, 3.549, 12.004], [9.124, 4.867, 11.782], [8.65, 8.45, 7.628], [5.913, 5.393, 8.736], [3.671, 0.646, 9.35], [8.036, 2.575, 12.175], [9.214, 3.325, 11.235], [6.434, 2.481, 11.853], [5.791, 4.84, 10.249], [8.89, 7.478, 11.591], [6.31, 3.301, 10.436], [7.038, 2.917, 5.989], [7.421, 9.681, 9.96], [1.665, 5.462, 7.093], [6.143, 0.869, 11.758], [0.478, 6.03, 23.775], [2.87, 3.103, 15.705], [8.089, 4.183, 19.524], [8.118, 7.771, 21.766], [5.398, 0.776, 21.961], [1.497, 4.416, 17.57], [8.162, 2.519, 23.721], [4.096, 9.385, 20.109], [0.472, 2.53, 23.78], [5.348, 9.422, 18.44], [2.684, 7.662, 19.557], [0.221, 2.418, 17.852], [2.588, 4.384, 19.679], [0.471, 9.532, 23.781], [6.87, 4.27, 23.348], [8.167, 7.976, 19.653], [9.4, 7.896, 18.115], [3.999, 2.653, 20.123], [4.562, 0.984, 14.993], [6.386, 7.55, 18.795], [8.118, 4.268, 21.763], [8.162, 9.516, 23.726], [5.397, 4.275, 21.958], [1.62, 7.781, 23.352], [0.148, 0.778, 21.964], [2.704, 0.804, 19.598], [2.868, 7.787, 21.765], [9.6, 4.08, 18.175], [2.585, 1.181, 13.413], [8.118, 0.767, 21.768], [5.397, 7.779, 21.96], [9.327, 2.557, 20.181], [5.294, 2.693, 18.491], [0.145, 7.78, 21.965], [4.282, 2.526, 22.247], [6.868, 7.771, 23.351], [1.524, 2.609, 19.558], [6.071, 10.182, 16.759], [1.618, 0.78, 23.355], [8.167, 6.015, 23.721], [9.533, 2.525, 22.249], [7.625, 5.497, 17.591], [5.721, 2.524, 23.775], [2.914, 9.532, 23.725], [7.03, 2.224, 19.266], [9.905, 6.124, 16.102], [5.649, 6.002, 17.798], [10.397, 6.068, 18.023], [8.069, 5.607, 15.593], [9.543, 0.784, 18.059], [4.341, 0.801, 18.4], [8.378, 0.78, 19.683], [2.869, 4.278, 21.762], [2.919, 6.03, 23.716], [2.916, 2.534, 23.724], [9.535, 6.024, 22.249], [4.068, 7.816, 17.826], [9.414, 9.53, 20.188], [3.943, 6.037, 20.046], [9.531, 9.527, 22.252], [6.867, 0.77, 23.352], [6.987, 9.808, 19.518], [5.725, 6.024, 23.772], [4.286, 6.027, 22.243], [6.086, 4.511, 19.168], [0.147, 4.275, 21.964], [1.494, 7.431, 17.8], [1.713, 0.927, 17.774], [1.623, 4.278, 23.35], [4.281, 9.528, 22.251], [5.72, 9.524, 23.779], [2.868, 0.784, 21.769], [3.966, 4.39, 17.804], [1.671, 9.5, 19.531], [9.008, 6.032, 19.986], [2.16, 0.923, 15.632], [3.01, 5.708, 15.651], [1.497, 9.412, 15.932], [8.945, 2.067, 14.401], [1.352, 5.953, 19.779], [0.962, 7.401, 12.286], [8.287, 3.832, 15.009], [0.416, 9.461, 17.812], [0.142, 1.99, 15.811], [5.43, 7.1, 13.689], [4.363, 10.164, 13.33], [7.615, 6.357, 13.586], [3.562, 3.071, 13.682], [1.23, 0.643, 11.805], [5.967, 6.243, 15.769], [3.619, 6.774, 12.652], [2.833, 7.782, 16.013]]}, "structure_after_r2SCAN": {"cell_angstrom": [10.5, 10.5, 29.0], "elements": "O O Si O O Si O O O O Si Si O Si O O Si Si Si O Si O O O Si Si O O O O Si Si O O O O Si O O O O O Si O Si Si O Si O O O O Si O O O O O O O O Si O Si Si Si O O Si O O O O O Hf O O O O O O Hf Hf Hf Hf O Hf Hf O O O O O O O Hf O Hf O O O O O O Hf O Hf Hf O O Hf O Hf O O O O O Hf Hf Hf O O Hf O O O Hf O O O Hf Hf O O Hf O O O O Hf Hf O O O O O Gd O O Lu O O O Lu O Lu Lu O Lu Gd O O Lu", "tags": "10011100110111100111001010010100011010000001010000110001011001111111010121122121211112211111222221211221122211222122111111112222111221221211222211111111111111111111", "positions_angstrom": [[4.192, 8.734, 14.603], [4.109, 6.675, 7.348], [1.584, 4.051, 7.871], [10.095, 9.816, 12.457], [6.608, 5.847, 11.199], [2.969, 3.65, 10.494], [2.352, 7.379, 5.595], [8.678, 5.124, 7.488], [3.471, 2.102, 10.026], [8.958, 3.42, 9.621], [1.629, 8.667, 6.315], [8.02, 6.2, 12.002], [2.602, 9.337, 12.213], [1.668, 8.81, 9.489], [5.77, 8.955, 12.143], [1.655, 8.47, 7.941], [7.398, 9.168, 8.404], [6.054, 1.286, 15.556], [6.103, 9.973, 10.935], [5.514, 3.322, 12.785], [3.836, 0.393, 6.173], [2.869, 3.189, 7.403], [5.837, 2.679, 16.385], [0.127, 3.354, 7.707], [2.588, 4.711, 16.33], [7.943, 5.652, 6.124], [7.91, 9.407, 5.304], [0.198, 8.888, 10.163], [6.96, 10.434, 7.484], [2.574, 7.717, 10.244], [5.672, 6.67, 7.768], [6.789, 10.482, 5.863], [5.194, 10.15, 5.623], [2.196, 10.401, 9.632], [7.398, 1.224, 14.685], [5.534, 3.272, 6.529], [10.175, 8.407, 11.691], [0.074, 8.82, 5.827], [6.182, 8.06, 8.463], [6.534, 6.389, 6.436], [7.602, 4.289, 5.252], [2.514, 9.981, 5.921], [3.943, 3.288, 6.174], [4.763, 10.199, 10.02], [9.007, 8.393, 6.03], [2.46, 7.729, 11.904], [3.984, 0.674, 7.778], [2.973, 6.073, 6.342], [8.116, 2.613, 7.155], [3.692, 1.853, 5.419], [10.388, 2.541, 11.852], [1.806, 4.155, 9.475], [9.042, 3.619, 8.003], [3.614, 4.779, 5.52], [7.008, 1.477, 5.219], [4.168, 4.739, 10.442], [8.846, 6.849, 5.477], [2.471, 3.492, 11.974], [9.048, 4.956, 11.771], [8.65, 8.45, 7.628], [5.913, 5.393, 8.736], [3.652, 0.647, 9.343], [8.003, 2.619, 12.082], [9.195, 3.418, 11.243], [6.417, 2.538, 11.758], [5.756, 4.833, 10.228], [8.807, 7.536, 11.5], [6.299, 3.298, 10.307], [7.038, 2.917, 5.989], [7.399, 9.711, 9.955], [1.665, 5.462, 7.093], [6.084, 0.936, 11.71], [0.279, 6.314, 23.45], [2.806, 3.38, 15.474], [7.853, 4.461, 19.234], [7.919, 8.056, 21.441], [5.199, 1.06, 21.636], [1.304, 4.639, 17.341], [7.963, 2.804, 23.395], [3.916, 9.789, 19.795], [0.274, 2.814, 23.455], [5.134, 9.698, 18.126], [2.449, 7.926, 19.271], [-0.019, 2.696, 17.722], [2.395, 4.646, 19.382], [0.272, 9.817, 23.456], [6.671, 4.555, 23.023], [7.926, 8.26, 19.354], [9.154, 8.154, 17.837], [3.824, 2.852, 19.808], [4.671, 1.254, 14.626], [6.153, 7.86, 18.488], [7.919, 4.553, 21.437], [7.963, 9.8, 23.401], [5.198, 4.56, 21.633], [1.421, 8.066, 23.027], [-0.052, 1.062, 21.639], [2.525, 1.036, 19.335], [2.669, 8.071, 21.44], [9.381, 4.382, 17.907], [2.523, 1.185, 13.385], [7.919, 1.052, 21.443], [5.198, 8.063, 21.635], [9.141, 2.808, 19.832], [5.082, 2.952, 18.178], [-0.054, 8.065, 21.64], [4.083, 2.811, 21.922], [6.67, 8.056, 23.026], [1.345, 2.91, 19.339], [5.985, 10.473, 16.527], [1.419, 1.065, 23.03], [7.968, 6.3, 23.396], [9.334, 2.809, 21.924], [7.396, 5.749, 17.451], [5.522, 2.808, 23.45], [2.714, 9.816, 23.4], [6.79, 2.501, 19.0], [9.688, 6.365, 15.897], [5.399, 6.254, 17.634], [10.168, 6.344, 17.802], [7.888, 5.75, 15.462], [9.255, 1.061, 17.749], [3.996, 1.085, 17.899], [8.12, 1.05, 19.372], [2.67, 4.563, 21.437], [2.72, 6.315, 23.391], [2.717, 2.818, 23.398], [9.336, 6.309, 21.924], [3.808, 8.134, 17.577], [9.192, 9.812, 19.856], [3.778, 6.327, 19.71], [9.332, 9.812, 21.927], [6.668, 1.055, 23.027], [6.745, 10.081, 19.237], [5.526, 6.309, 23.447], [4.086, 6.312, 21.918], [5.84, 4.744, 18.924], [-0.052, 4.56, 21.639], [1.236, 7.71, 17.566], [1.354, 1.131, 17.7], [1.424, 4.562, 23.025], [4.082, 9.812, 21.925], [5.521, 9.808, 23.453], [2.669, 1.069, 21.443], [3.764, 4.647, 17.55], [1.47, 9.721, 19.314], [8.811, 6.316, 19.708], [2.171, 1.155, 15.67], [2.74, 6.01, 15.454], [1.274, 9.704, 15.791], [9.047, 2.316, 14.24], [1.175, 6.211, 19.512], [0.869, 7.414, 12.241], [8.234, 4.01, 14.855], [0.137, 9.739, 17.639], [0.144, 2.285, 15.689], [5.291, 7.21, 13.666], [4.246, 10.22, 13.221], [7.48, 6.502, 13.507], [3.653, 3.03, 13.587], [1.151, 0.694, 11.787], [5.755, 6.365, 15.616], [3.544, 6.806, 12.609], [2.536, 8.037, 15.811]]}, "run_times": ["melt and quench of 2 cells with the learned potential PET-MAD, 64 runs (164 atoms): 4,223 to 5,994 s each on 4 vCPUs (AMD EPYC).", "r²SCAN relaxation in VASP, 128 runs (164 atoms): 2,207 to 19,687 s each on 16 vCPUs (AMD EPYC, Intel Xeon).", "HSE06 single point in VASP, 4 runs (164 atoms): 1,446 to 2,193 s each on 16 vCPUs (AMD EPYC)."]}